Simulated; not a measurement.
{"formula": "Y2WO6", "space_group": "P2/c", "property": "band gap", "method": {"name": "HSE06, without phonons or spin–orbit coupling, but for the values that name the coupling", "program": "dft", "known_error": "In our tests on 35 oxides of early transition metals to which it gave over 4 eV, HSE06's gap was always wider than the measured one, mostly an edge of absorption, by 1.0 eV on average."}, "notes": ["HSE06's band edges were sought on its k-mesh, at points where the ground state's bands lie at or near their edges, and where its own levels pointed to a narrower gap. So a place that symmetry doesn't fix is usually taken from those bands, and is only rough.", "The change that spin–orbit coupling makes to the gap is from HSE06 made self-consistent with it.", "Coordinates of k are in the reciprocal axes of the conventional cell."], "structure": {"cell": {"a": 7.621, "b": 5.339, "c": 11.363, "beta": 104.46}, "sites": [["Y", "2e", 0, 0.182, 0.25], ["Y", "2f", 0.5, 0.2374, 0.25], ["Y", "4g", 0.2984, 0.3113, 0.9222], ["W", "4g", 0.221, 0.2469, 0.613], ["O", "4g", 0.0095, 0.1419, 0.8883], ["O", "4g", 0.1346, 0.348, 0.4525], ["O", "4g", 0.2103, 0.4872, 0.2281], ["O", "4g", 0.2848, 0.037, 0.7711], ["O", "4g", 0.3516, 0.0208, 0.0702], ["O", "4g", 0.4369, 0.4627, 0.6036]], "relaxed_in": "r²SCAN", "starting_structure": "a calculated one from the Materials Project"}, "values": {"band_gap_eV": 4.86, "gap_type": "indirect, but nearly direct", "valence_top_at": "zone-boundary point k = (0.5, 0, 0)", "conduction_bottom_at": "zone-boundary point k = (0.5, 0, −0.5)", "least_direct_gap_eV": 4.89, "least_direct_gap_at": "near k = (0, 0.13, 0)", "band_gap_with_spin_orbit_eV": 4.81, "gap_type_with_spin_orbit": "direct, or nearly so", "least_direct_gap_with_spin_orbit_eV": 4.81}, "ground_state": {"method": "r²SCAN", "program": "dft", "energy_above_hull_meV_per_atom": 0, "band_gap_eV": 3.76, "band_gap_with_spin_orbit_eV": 3.71, "magnetic_order": "none"}, "notes_on_the_results": {"notes": ["At their nearest, the two edges' k-points lie 0.29 Å⁻¹ apart."]}, "run_times": {"this_property": ["HSE06 single point with band energies, 2 runs (36 atoms, 12 k-points): 87 s (bands at 2 k-points) and 1.9 min (bands at 5 k-points) on 16 vCPUs (AMD EPYC).", "HSE06+SOC single point with band energies (36 atoms, 12 k-points, bands at 2 k-points): 35 min on 8 vCPUs (AMD EPYC).", "Together these used 5.5 vCPU-hours."]}}